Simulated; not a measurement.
{"material": "amorphous Ti₅₉Al₂₉Ta₁₂ oxide", "nominal_atomic_percent": {"Al": 9.95, "O": 65.69, "Ta": 4.12, "Ti": 20.24}, "how_its_cells_were_made": "The learned potential PET-MAD-S 1.6 cooled 6 melts of about 100 atoms (starting temperature 3000 to 3300 K) at 65 to 72 K/ps, with its pressure corrected to DFT's, to 45% of their starting temperature, and then to 300 K in a few ps. VASP, in r²SCAN+rVV10 without spin, then relaxed each glass's atoms and volume at 0 K. Springs kept the hot anions from pairing. So fast a quench leaves more disorder than a real glass has, and the composition may really crystallise or unmix.", "cells": 6, "density": {"method": "The volume that VASP's r²SCAN+rVV10 gave after the learned potential's quench.", "known_error": "It was 4% from the measured density (root mean square) in 45 oxide glasses and dense films.", "g_per_cm3": 4.32}, "thermal_conductivity": {"method": "Calculated by the harmonic theory of Allen and Feldman, in r²SCAN+rVV10 without spin, by our plane-wave PAW DFT code. That relaxed each cell's atoms again at its volume, to 0.003 eV/Å, and found its force constants by perturbation theory, at 500 eV and Γ. They were interpolated to 4×4×4 wavevectors, with the long-ranged forces of the Born charges. A mode's diffusivity sums its couplings to the others by the heat flux, and we gave that sum's delta function a Gaussian's standard deviation of 1.3 meV, which is four spacings of the lower half of the modes. The modes have Bose–Einstein statistics, and the structure is frozen at every temperature. Anharmonicity, the long free paths of sound waves, any electrons' heat and a film's interfaces are left out.", "known_error": "It usually reads low, and it failed its check on films. For about 55 bulk oxide glasses at room temperature, it gave a median 0.8 of the measured value, and 0.65 to 1.1 for eight in ten. About a quarter of those were measured as diffusivities, which we multiplied by our own heat capacities. For 19 oxide and nitride films the median was 0.8 too, but that range was 0.5 to 1.6, and it predicted the changes between one laboratory's films no better than assuming none. In–Zn and In–Ga–Zn oxides read 0.45 to 0.75, and no oxide of Hf or Zr could be checked. Other temperatures are nearly unchecked, and the cold values can be much lower still, as Si₃N₄'s was at 100 K.", "numerical_tests": "In tests on three to fourteen oxide cells each, other k-points, a higher cutoff or HSE06 moved the value at 300 K by under 2%. Twice the atoms moved Al₂O₃'s by 2%, and SiO₂'s by −1 ± 8%. VASP's force constants, with our own sum, agreed within 3% in two cells.", "at_300_k_w_per_m_k": 1.1, "its_standard_error_over_the_cells": 0.02, "by_cell_at_300_k_w_per_m_k": {"1": 1.06, "2": 1.15, "3": 1.05, "4": 1.09, "5": 1.14, "6": 1.12}, "thermal_diffusivity_at_300_k_mm2_per_s": 0.438, "by_temperature_w_per_m_k": {"100 K": 0.466, "150 K": 0.7, "200 K": 0.876, "250 K": 1.01, "300 K": 1.1, "400 K": 1.22, "500 K": 1.29, "600 K": 1.33}}, "minimum_thermal_conductivity": {"method": "Cahill and Pohl's formula, for comparison, with the speeds of sound from Voigt's averages of VASP's r²SCAN+rVV10 elastic constants. For those a learned potential proposed how the ions follow a strain.", "known_error": "For about 75 oxides and nitrides, the value at 300 K was a median 1.0 times the measured one, and 0.7 to 1.6 for eight in ten. Such cells' Young's moduli average about a fifth under the measured ones, so the speeds are probably a tenth low.", "longitudinal_and_transverse_speeds_km_per_s": [6.3, 3.31], "at_300_k_w_per_m_k": 1.2, "at_high_temperature_w_per_m_k": 1.4}, "thermodynamics": {"method": "Our harmonic sums over the same r²SCAN+rVV10 modes of our DFT code, at constant volume.", "known_error": "They weren't checked against measurements. They leave out anharmonicity, expansion, the glass transition and the configurational entropy.", "heat_capacity_j_per_g_k": {"100 K": 0.2, "150 K": 0.329, "200 K": 0.435, "250 K": 0.518, "300 K": 0.581, "400 K": 0.664, "500 K": 0.713, "600 K": 0.744}, "vibrational_entropy_at_300_k_j_per_k_and_mole_of_atoms": 16.3, "zero_point_energy_mev_per_atom": 79.2}, "vibrations": {"method": "Our sums over the same harmonic r²SCAN+rVV10 modes and Allen–Feldman diffusivities of our DFT code, with the cells pooled. A participation ratio is 1 where all atoms share a mode's energy equally.", "known_error": "They weren't checked against measurements. In four cells of various glasses, VASP's wavenumbers agreed within about 5 cm⁻¹ (root mean square). So small a cell describes the lowest band poorly, and overstates a localised mode's participation ratio.", "columns": ["per cent of the modes", "their mean diffusivity in mm²/s", "per cent of the conductivity at 300 K", "their mean participation ratio at Γ", "per cent of the infrared intensity at Γ, by the Born charges of every cell"], "by_wavenumber_per_cm": {"0 to 100": [4.8, 0.792, 12.3, 0.23, 0.5], "100 to 200": [14.1, 0.517, 22.6, 0.41, 3.2], "200 to 300": [16.7, 0.469, 22.7, 0.47, 9.8], "300 to 400": [15.2, 0.422, 16.5, 0.47, 16.6], "400 to 500": [13.4, 0.352, 10.6, 0.41, 18.9], "500 to 600": [12.2, 0.304, 7.0, 0.39, 20.1], "600 to 700": [8.7, 0.278, 3.7, 0.31, 16.7], "700 to 800": [6.3, 0.32, 2.5, 0.27, 6.1], "800 to 900": [5.7, 0.291, 1.6, 0.22, 5.5], "900 to 1000": [2.6, 0.25, 0.5, 0.1, 2.3], "1000 to 1100": [0.2, 0.106, 0.0, 0.05, 0.3]}}, "dielectric_response": {"method": "Perturbation theory in r²SCAN+rVV10 by our DFT code, on a shifted 2×2×2 mesh, with the ions' part from the harmonic modes at Γ. One soft mode can dominate that part in a cell, so these are medians over every cell.", "known_error": "These weren't themselves checked against measurements. In 356 oxide cells both constants were a median 2% above those of a method in VASP, whose static constant erred by about 25% against measured oxides. That one was 1.6 to 1.8 times too high for five of nine films with much La or Zr, and only 0.4 to 0.6 of the four highest measured constants, those of Nb₂O₅, SrTa₂O₆, LaLuO₃ and a bismuth borate.", "electronic_dielectric_constant": 4.52, "static_dielectric_constant": 19.5, "mean_born_charges_e": {"Al": 3.26, "O": -2.36, "Ta": 5.89, "Ti": 4.86}}, "run_times": ["r²SCAN+rVV10 relaxation, perturbation theory with a field and Allen–Feldman sums in our DFT code, 6 runs (99 to 102 atoms): 433 to 687 s each on 16 vCPUs (AMD EPYC)."]}